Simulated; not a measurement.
{"formula": "SrAg2Au", "space_group": "R3m", "property": "optical response and colour of a metal", "method": {"name": "r²SCAN", "program": "dft", "known_error": "In our tests on 21 metals, its reflectance near 633 nm missed the measured one by 4 percentage points in the median, but by 19 to 28 in copper, TiN and AuAl₂, and in an earlier test by 38 in VN."}, "notes": ["The spectrum is that of independent particles, without local fields or spin–orbit coupling. The free electrons' damping isn't calculated, but taken as 0.1 eV. The transitions between bands are smeared by 0.1 eV, and their lifetimes, which would smooth peaks and dips, are left out.", "A reflectance is a flat surface's at normal incidence, and the colour is that of its mirror reflection in daylight. They and ε are means over polarisations. The film is free-standing and has that mean ε, and the sunlight is AM1.5G. The sphere is far smaller than the wavelength, and a value for a range is a mean over photon energy.", "r²SCAN puts the filled d bands of Ag and Au too high, so any transitions from them begin too low, in a true metal by some tenths of an eV.", "The lowest plasmon is taken as the first energy at which ε₁ rises through zero with an ε₂ under 2, or under 5 if that zero is sharp. The strongest peak of energy loss can lie far higher."], "structure": {"cell": {"a": 4.704, "c": 15.396}, "sites": [["Sr", "3a", 0, 0, 0], ["Ag", "3a", 0, 0, 0.2048], ["Ag", "3a", 0, 0, 0.501], ["Au", "3a", 0, 0, 0.7915]], "relaxed_in": "r²SCAN", "starting_structure": "a calculated one from the Alexandria database"}, "values": {"unscreened_plasma_energy_of_free_electrons_eV": 5.02, "least_unscreened_plasma_energy_over_polarisations_eV": 3.63, "polarisation_of_plasmon_and_onset": "across c", "lowest_plasmon_eV": 7.63, "interband_onset_eV": null, "reflectance_percent": {"450 nm": 55, "550 nm": 63, "633 nm": 66, "650 nm": 68}, "permittivity_at_633_nm": {"ε1": -10, "ε2": 7.4}, "interband_ε2": {"0.5 eV": 27, "0.75 eV": 51, "1 eV": 34, "1.25 eV": 31, "1.5 eV": 16, "2 eV": 6.9, "3 eV": 4.8, "5 eV": 3.7}, "plasmonic_quality_−ε1/ε2_at_633_nm": 1.4, "colour_CIELAB": {"L*": 84, "a*": -1, "b*": 7, "C*": 7}, "sunlight_absorbed_by_an_opaque_piece_percent": 33, "daylight_through_a_10_nm_film_percent": 50, "width_of_hyperbolic_range_eV": 0.0, "absorption_of_a_small_sphere_in_water_um2_per_um3": {"400 to 700 nm": 36, "700 to 1350 nm": 5.2}, "mean_interband_ε2_from_800_to_2500_nm": 34}, "ground_state": {"method": "r²SCAN", "program": "dft", "energy_above_hull_meV_per_atom": 71, "magnetic_order": "none"}, "notes_on_the_results": {"notes": ["The free electrons' plasma energy is 5.02 eV (5.6 across c and 3.6 along c). The plasmon is given for light polarised across c, where the crystal conducts best. That polarisation's ε₁ first rises through zero at 5.27 eV, but with an ε₂ of 2.9 that is too damped to count as a plasmon. With such a loss a zero counts only if its width is under a fifth of its energy, and this one's width is 3.02 eV. The lowest zero that is sharp, or has little loss, is the plasmon at 7.63 eV. By axis, the lowest plasmons are: 7.63 eV (a zero at 5.27 eV is too damped) across c and none under 8 eV (a zero at 0.89 eV is too damped) along c.", "Up to 8 eV, the mean ε₂ of the transitions between bands has local peaks of 52 at 0.7 eV and 4.0 at 5.6 eV. For light polarised across c, the ε₂ of the transitions between bands is already over 1 at 0.3 eV, the lowest energy that is looked at, so no onset is given. A clear window, in which it stays under 1 just above the plasmon, is looked for only where the plasmon lies under 5 eV.", "At 633 nm, by axis, ε is −15 + 7.6i across c and −0.70 + 6.9i along c. Depending on the polarisation, it reflects 80% across c and 38% along c, a contrast of 42 points.", "Between 0.5 and 5 eV, a small sphere of it in water absorbs with its most prominent peak at 4.20 eV, where its cross-section for each volume is 81 μm² per μm³ and ε is −1.8 + 3.3i for the polarisation that absorbs most. The sphere's plasmon needs ε₁ near −3.5 and a small ε₂.", "From 3.60 eV to 5.26 eV, ε₁ is negative for one polarisation and positive for another, and that is the widest of several such stretches. But to count as hyperbolic it has to be larger in size than ε₂ in both, and no such range is 0.05 eV wide. Within that stretch it comes nearest at 4.16 eV, where ε is −1.9 + 3.5i across c and 2.5 + 3.1i along c."]}, "run_times": {"this_property": ["r²SCAN single point with independent-particle optics (4 atoms, 675 k-points, 68 bands, k·p interpolation between the k-points): 81 s on 4 vCPUs (Intel Xeon)."]}}